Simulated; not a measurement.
{"material": "amorphous Be₀.₈Ca₀.₂O₁ on 4H-SiC", "family": "amorphous insulators on GaN and silicon carbide", "design": {"channel": "4H-SiC", "host": "Be", "guest": "Ca", "share": 0.2, "nitrogen": 0}, "what": "one cell of amorphous Be₀.₈Ca₀.₂O₁", "formula": "Be56Ca14O70", "method": "Quenched from the melt with the learned potential PET-MAD, which also gave the vibrations, and relaxed with its cell in r²SCAN (our DFT code). The gap with vibrations is from one snapshot, so its difference from the gap at rest is noisy. A gap is at Γ. It passes over one filled level for every 20 anions, and up to as many empty ones that are spread over fewer than ten atoms. The optical permittivity is from r²SCAN in VASP.", "check_against_measurements": {"summary": "Barriers for holes were compared with 18 photoemission values from three groups, mostly of simple oxides on GaN. A change of insulator within one group's values was 0.63 eV off, against 1.03 eV for predicting no change, but among the metal oxides alone it was hardly better than predicting no change. Barriers for electrons failed the same check (1.6 eV off, no better than no change), and oxynitrides, the interface's own dipole and the other properties are unchecked.", "properties": {"barrier for holes": {"bar": "missed, with an error in a change of 0.63 eV, where 0.5 was allowed and predicting no change gives 1.03", "least_change_taken_as_resolved": "0.65 eV"}}, "failed": {"barrier for electrons": "an error in a change of 1.63 eV, against a bar of 0.50 and 1.60 for predicting no change"}}, "known_limit": "Against 12 measured cases on GaN and SiC, ten of this method's conduction edges were within about 0.8 eV, as often high as low. MgO's was about 3 eV too low, and that of an oxide of Al and Ti 1.5 eV too high. So a change in the barrier for electrons between insulators was no better than predicting none.", "caveats": ["By our own rule, a cell is partly crystallised if its cations' strongest Bragg peak is over half a perfect crystal's. Glassy ones have 0.15 to 0.4 of it, and some lie between.", "The hybrid's gaps of these glasses can miss those of real films by about 2 eV either way. Silica's is 9.9 eV against a measured 8.9 (Afanas'ev and Stesmans, 2000), and MgO's barriers on GaN are 2.3 eV for holes and 0.1 for electrons, against a measured 1.2 and 2.8 (Supardan and colleagues, 2019)."], "quench_ps": 15.0, "partly_crystallised": false, "density_g_cm3": 2.542, "optical_permittivity_zz": 2.736, "gap_ev": {"r2scan": 4.888, "hse06": 5.984, "dielectric_dependent_pbe0": 7.829, "dielectric_dependent_pbe0_with_vibrations": 7.435}, "cations": {"Be": {"anions_around": 3.482, "median_bond_angstrom": 1.585}, "Ca": {"anions_around": 6.357, "median_bond_angstrom": 2.414}}, "largest_force_left_ev_angstrom": 0.037, "structure_from_learned_potential": {"lattice_angstrom": [[11.263, 0.0, 0.0], [0.0, 11.263, 0.0], [0.0, 0.0, 11.263]], "sites_fractional": [["O", 0.2352, 0.9856, 0.9844], ["Ca", 0.0273, 0.9095, 0.9111], ["Ca", 0.7415, 0.6903, 0.3383], ["Be", 0.2394, 0.3205, 0.3216], ["Be", 0.6106, 0.8979, 0.3479], ["Ca", 0.7291, 0.02, 0.8771], ["Be", 0.0969, 0.958, 0.2408], ["Be", 0.2187, 0.3001, 0.51], ["O", 0.6112, 0.6905, 0.6964], ["O", 0.3838, 0.9928, 0.6876], ["O", 0.5888, 0.8123, 0.4519], ["O", 0.0137, 0.7187, 0.8295], ["O", 0.1445, 0.559, 0.9343], ["O", 0.5169, 0.1588, 0.162], ["Be", 0.0288, 0.6479, 0.9583], ["Ca", 0.0558, 0.3747, 0.9885], ["Be", 0.482, 0.1032, 0.2915], ["Be", 0.2999, 0.3313, 0.1408], ["O", 0.1803, 0.2076, 0.9699], ["O", 0.9714, 0.8778, 0.2479], ["Be", 0.9806, 0.7408, 0.1885], ["Be", 0.3459, 0.9051, 0.2699], ["O", 0.6099, 0.3593, 0.2647], ["O", 0.9641, 0.0904, 0.5445], ["Be", 0.5221, 0.0022, 0.6842], ["Be", 0.9219, 0.0314, 0.6844], ["O", 0.0444, 0.753, 0.0583], ["O", 0.1506, 0.0953, 0.183], ["O", 0.0838, 0.4982, 0.6944], ["Be", 0.4062, 0.4753, 0.2316], ["Be", 0.2328, 0.6276, 0.2306], ["Be", 0.2762, 0.2979, 0.9159], ["O", 0.503, 0.2047, 0.3976], ["O", 0.2671, 0.6699, 0.1069], ["Ca", 0.3775, 0.115, 0.5188], ["O", 0.9199, 0.5451, 0.9852], ["Be", 0.5895, 0.5235, 0.4269], ["O", 0.4854, 0.5068, 0.1219], ["O", 0.6885, 0.5553, 0.5151], ["O", 0.8964, 0.901, 0.7231], ["O", 0.0535, 0.7262, 0.616], ["Be", 0.8883, 0.2424, 0.2458], ["O", 0.8629, 0.37, 0.3104], ["O", 0.3645, 0.805, 0.3627], ["Be", 0.3142, 0.3191, 0.7288], ["Be", 0.8466, 0.099, 0.4415], ["O", 0.967, 0.5431, 0.5034], ["O", 0.3341, 0.3729, 0.019], ["Be", 0.5134, 0.6216, 0.6327], ["Be", 0.9263, 0.6724, 0.542], ["O", 0.215, 0.3777, 0.8076], ["Be", 0.2266, 0.0882, 0.3223], ["Be", 0.5796, 0.4638, 0.7732], ["Be", 0.5602, 0.9102, 0.1319], ["O", 0.7129, 0.4806, 0.7461], ["O", 0.0168, 0.1081, 0.759], ["O", 0.7535, 0.2243, 0.1756], ["Be", 0.6059, 0.4889, 0.1939], ["Be", 0.7096, 0.1385, 0.6149], ["Be", 0.0801, 0.3603, 0.6857], ["O", 0.5968, 0.0306, 0.3427], ["Be", 0.5667, 0.1096, 0.0448], ["Be", 0.9049, 0.2095, 0.7803], ["Be", 0.4446, 0.41, 0.5735], ["O", 0.97, 0.2416, 0.124], ["Be", 0.6122, 0.1281, 0.4466], ["O", 0.21, 0.6087, 0.5124], ["O", 0.3558, 0.0372, 0.3129], ["O", 0.8927, 0.0353, 0.0081], ["Be", 0.9394, 0.767, 0.7154], ["O", 0.2531, 0.639, 0.7397], ["O", 0.9351, 0.1426, 0.3334], ["Be", 0.9038, 0.8762, 0.3732], ["Ca", 0.7917, 0.0089, 0.1906], ["O", 0.1252, 0.9959, 0.3786], ["Be", 0.4955, 0.2681, 0.8827], ["Be", 0.9157, 0.1683, 0.0148], ["O", 0.3461, 0.3177, 0.5946], ["Be", 0.1594, 0.7579, 0.1356], ["O", 0.421, 0.7861, 0.8007], ["Be", 0.3321, 0.8777, 0.7469], ["O", 0.7989, 0.1232, 0.7161], ["O", 0.3812, 0.5841, 0.9269], ["O", 0.8391, 0.6756, 0.6586], ["Be", 0.0232, 0.1853, 0.6346], ["O", 0.4893, 0.4335, 0.4501], ["O", 0.1404, 0.2538, 0.6143], ["O", 0.3248, 0.5624, 0.3008], ["O", 0.1695, 0.3303, 0.1936], ["Be", 0.4946, 0.3319, 0.3518], ["Ca", 0.8212, 0.3863, 0.5168], ["Be", 0.7141, 0.5991, 0.6525], ["O", 0.5813, 0.0887, 0.594], ["O", 0.6088, 0.9177, 0.747], ["O", 0.2095, 0.8795, 0.1899], ["Ca", 0.1471, 0.7931, 0.4336], ["Be", 0.7523, 0.3695, 0.2279], ["Be", 0.0292, 0.0864, 0.4197], ["O", 0.8104, 0.9659, 0.4098], ["O", 0.6322, 0.835, 0.2236], ["Be", 0.0825, 0.5786, 0.5801], ["Be", 0.1334, 0.7457, 0.7389], ["Be", 0.2965, 0.9177, 0.0831], ["Ca", 0.9027, 0.5251, 0.7824], ["O", 0.5351, 0.404, 0.8917], ["O", 0.7356, 0.4733, 0.1267], ["Be", 0.2624, 0.5943, 0.9933], ["Be", 0.8448, 0.5593, 0.1002], ["Ca", 0.7193, 0.349, 0.9625], ["Ca", 0.4648, 0.7013, 0.2], ["O", 0.3747, 0.2358, 0.8233], ["O", 0.742, 0.1847, 0.4879], ["Ca", 0.221, 0.0814, 0.7988], ["O", 0.4839, 0.4931, 0.6761], ["Be", 0.2985, 0.644, 0.6077], ["O", 0.1939, 0.4095, 0.419], ["Be", 0.4399, 0.4693, 0.9875], ["Be", 0.3623, 0.6667, 0.8241], ["O", 0.9011, 0.7633, 0.4435], ["Be", 0.1933, 0.098, 0.0471], ["Be", 0.1806, 0.5193, 0.7967], ["Ca", 0.0118, 0.5026, 0.3178], ["O", 0.3727, 0.3453, 0.2603], ["O", 0.4216, 0.8928, 0.1357], ["Be", 0.62, 0.2349, 0.2054], ["O", 0.5901, 0.5789, 0.3016], ["O", 0.9459, 0.3111, 0.6862], ["Be", 0.5509, 0.7959, 0.7594], ["O", 0.1124, 0.677, 0.2636], ["Be", 0.4573, 0.7727, 0.4582], ["O", 0.8901, 0.2579, 0.911], ["Be", 0.2613, 0.5248, 0.4186], ["O", 0.4182, 0.688, 0.5617], ["O", 0.2276, 0.2034, 0.4006], ["O", 0.6291, 0.9885, 0.0489], ["Ca", 0.736, 0.8521, 0.5898], ["O", 0.5905, 0.1842, 0.9323], ["O", 0.1955, 0.87, 0.7592], ["O", 0.8848, 0.6406, 0.2025], ["Be", 0.0916, 0.2188, 0.176]]}, "structure_after_r2scan": {"lattice_angstrom": [[11.179, -0.131, -0.012], [-0.131, 11.467, -0.031], [-0.012, -0.031, 11.138]], "sites_fractional": [["O", 0.2451, 0.9884, 0.9865], ["Ca", 0.0277, 0.9017, 0.9144], ["Ca", 0.7404, 0.6954, 0.3408], ["Be", 0.2386, 0.3225, 0.3186], ["Be", 0.6403, 0.9108, 0.358], ["Ca", 0.7236, 0.0207, 0.8792], ["Be", 0.0977, 0.9567, 0.2402], ["Be", 0.2165, 0.3032, 0.5063], ["O", 0.6118, 0.6909, 0.7058], ["O", 0.3792, 0.9887, 0.6886], ["O", 0.593, 0.8195, 0.4544], ["O", 0.0131, 0.7135, 0.8325], ["O", 0.1468, 0.5594, 0.9366], ["O", 0.51, 0.1623, 0.1614], ["Be", 0.0313, 0.6443, 0.962], ["Ca", 0.0621, 0.3735, 0.9865], ["Be", 0.479, 0.1038, 0.2916], ["Be", 0.3044, 0.3306, 0.1403], ["O", 0.1818, 0.2048, 0.9698], ["O", 0.97, 0.8762, 0.2471], ["Be", 0.9802, 0.7393, 0.1905], ["Be", 0.3503, 0.9064, 0.2768], ["O", 0.6105, 0.3601, 0.2655], ["O", 0.957, 0.0822, 0.5382], ["Be", 0.5181, 0.9992, 0.6829], ["Be", 0.922, 0.0272, 0.6858], ["O", 0.0452, 0.7506, 0.0602], ["O", 0.1505, 0.0945, 0.1816], ["O", 0.0807, 0.4923, 0.6942], ["Be", 0.4093, 0.4795, 0.2331], ["Be", 0.238, 0.6345, 0.2329], ["Be", 0.2795, 0.2964, 0.9155], ["O", 0.502, 0.2068, 0.3983], ["O", 0.2717, 0.6775, 0.1073], ["Ca", 0.375, 0.1201, 0.5228], ["O", 0.9234, 0.5409, 0.9894], ["Be", 0.585, 0.5278, 0.4278], ["O", 0.488, 0.5095, 0.1209], ["O", 0.6791, 0.5655, 0.5203], ["O", 0.9029, 0.8977, 0.7265], ["O", 0.056, 0.7219, 0.6183], ["Be", 0.8855, 0.24, 0.2422], ["O", 0.8648, 0.3654, 0.3103], ["O", 0.3627, 0.8057, 0.3677], ["Be", 0.3136, 0.322, 0.7302], ["Be", 0.8393, 0.0926, 0.438], ["O", 0.9628, 0.5451, 0.5031], ["O", 0.342, 0.3676, 0.0184], ["Be", 0.5208, 0.6195, 0.6289], ["Be", 0.9273, 0.6736, 0.5431], ["O", 0.2241, 0.3824, 0.8136], ["Be", 0.2255, 0.0899, 0.3222], ["Be", 0.5791, 0.4651, 0.7744], ["Be", 0.566, 0.918, 0.1442], ["O", 0.7133, 0.4838, 0.7463], ["O", 0.0172, 0.1128, 0.7509], ["O", 0.75, 0.2274, 0.1703], ["Be", 0.6084, 0.4884, 0.1933], ["Be", 0.7068, 0.133, 0.6143], ["Be", 0.0564, 0.3626, 0.6622], ["O", 0.5942, 0.0346, 0.3388], ["Be", 0.5645, 0.1122, 0.0457], ["Be", 0.9009, 0.2069, 0.7739], ["Be", 0.4416, 0.4113, 0.5746], ["O", 0.9703, 0.2383, 0.121], ["Be", 0.6086, 0.1293, 0.4443], ["O", 0.2097, 0.6069, 0.5115], ["O", 0.3533, 0.0373, 0.319], ["O", 0.8966, 0.0353, 0.0015], ["Be", 0.9424, 0.7654, 0.7174], ["O", 0.253, 0.6371, 0.7391], ["O", 0.926, 0.1345, 0.327], ["Be", 0.9006, 0.8754, 0.3718], ["Ca", 0.7989, 0.0082, 0.1835], ["O", 0.1224, 0.9977, 0.3789], ["Be", 0.495, 0.2671, 0.882], ["Be", 0.9194, 0.1668, 0.0078], ["O", 0.3416, 0.319, 0.594], ["Be", 0.1615, 0.7596, 0.1378], ["O", 0.4184, 0.7861, 0.8049], ["Be", 0.3298, 0.8765, 0.7537], ["O", 0.7966, 0.1127, 0.7149], ["O", 0.3842, 0.5823, 0.9268], ["O", 0.8398, 0.6769, 0.6609], ["Be", 0.0171, 0.182, 0.6249], ["O", 0.4893, 0.4329, 0.4507], ["O", 0.1264, 0.2628, 0.6023], ["O", 0.327, 0.5647, 0.3002], ["O", 0.1711, 0.3283, 0.1885], ["Be", 0.4936, 0.3322, 0.3519], ["Ca", 0.8098, 0.386, 0.5146], ["Be", 0.7143, 0.6023, 0.6587], ["O", 0.575, 0.0893, 0.5946], ["O", 0.6056, 0.9171, 0.7452], ["O", 0.2095, 0.8813, 0.1911], ["Ca", 0.1477, 0.795, 0.436], ["Be", 0.7529, 0.3678, 0.2262], ["Be", 0.0238, 0.0838, 0.4141], ["O", 0.7951, 0.9565, 0.4018], ["O", 0.6458, 0.8411, 0.2256], ["Be", 0.0822, 0.5783, 0.581], ["Be", 0.1355, 0.7404, 0.7433], ["Be", 0.3022, 0.9205, 0.0874], ["Ca", 0.9029, 0.5303, 0.7857], ["O", 0.5374, 0.4015, 0.8913], ["O", 0.7371, 0.4711, 0.1268], ["Be", 0.2663, 0.5979, 0.9949], ["Be", 0.8461, 0.5573, 0.103], ["Ca", 0.7218, 0.3458, 0.9627], ["Ca", 0.472, 0.7055, 0.1985], ["O", 0.3737, 0.2339, 0.8192], ["O", 0.7405, 0.1796, 0.4866], ["Ca", 0.2221, 0.0795, 0.8011], ["O", 0.4833, 0.4943, 0.677], ["Be", 0.3016, 0.6425, 0.6062], ["O", 0.1921, 0.4107, 0.4151], ["Be", 0.4426, 0.4683, 0.9865], ["Be", 0.364, 0.6648, 0.8244], ["O", 0.9044, 0.7687, 0.4481], ["Be", 0.1987, 0.0971, 0.0474], ["Be", 0.183, 0.5144, 0.7968], ["Ca", 0.0126, 0.5021, 0.3171], ["O", 0.3739, 0.3505, 0.2612], ["O", 0.4263, 0.8954, 0.1448], ["Be", 0.6166, 0.2363, 0.206], ["O", 0.5909, 0.5793, 0.3011], ["O", 0.9282, 0.307, 0.6725], ["Be", 0.548, 0.7959, 0.7615], ["O", 0.1155, 0.6789, 0.2659], ["Be", 0.4609, 0.7772, 0.4607], ["O", 0.8907, 0.2554, 0.9056], ["Be", 0.2608, 0.5253, 0.4168], ["O", 0.4238, 0.6853, 0.5602], ["O", 0.2274, 0.2066, 0.3969], ["O", 0.6293, 0.9959, 0.0547], ["Ca", 0.7369, 0.8464, 0.5985], ["O", 0.5891, 0.1838, 0.9306], ["O", 0.193, 0.8653, 0.7676], ["O", 0.8841, 0.6395, 0.2064], ["Be", 0.0941, 0.2161, 0.1693]]}, "run_times": ["r²SCAN and HSE06 on the channel's crystal in our DFT code (8 atoms): 8 s on 16 vCPUs (Intel Xeon).", "melt, quench and vibrations of the glass with PET-MAD, 6 runs (140 atoms): 3,259 to 3,613 s each on 4 vCPUs (AMD EPYC).", "r²SCAN relaxation of the glass in our DFT code, 6 runs (140 atoms): 120 to 426 s each on 16 vCPUs (AMD EPYC, Intel Xeon).", "levels of the glass in our DFT code, once with HSE06 and twice with dielectric-dependent PBE0, 6 runs (140 atoms): 151 to 317 s each on 16 vCPUs (AMD EPYC, Intel Xeon).", "melt and quench of the insulator on the channel with PET-MAD, 10 runs (310 atoms): 1,096 to 2,112 s each on 16 vCPUs (AMD EPYC, Intel Xeon).", "r²SCAN relaxation of the stack in our DFT code, 10 runs (406 atoms): 136 to 424 s each on 16 vCPUs (AMD EPYC, Intel Xeon)."]}